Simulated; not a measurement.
{"material": "amorphous SrTiO₃", "defect": "interstitial Al", "method": "These results are calculated by density functional theory, in the hybrid HSE06 unless a key names another functional. The film is modelled by 6 periodic cells, with no surface, which were chosen from 8 for a low energy and a wide gap. First the learned potential PET-MAD-S 1.6 quenched them from the melt at about 60 K/ps, with springs to keep hot anions from pairing. r²SCAN then aged each by keeping whichever of over 100 local disturbances lowered it, and r²SCAN+rVV10 relaxed it to zero stress. Plain r²SCAN then relaxed its atoms once more. Each site is a random hollow of a cell. The film only relaxes about the defect, and isn't melted or annealed with it, so an impurity that was there during growth may be bonded otherwise. The search can move the defect by a bond or more, and to another place at each charge. Our plane-wave PAW DFT code relaxed each charge at fixed volume and spin, first in r²SCAN (500 eV) from distorted starts and from the neighbouring charges' structures, and then in HSE06 (450 eV) from the best of those, at Γ. Spin–orbit coupling and zero-point motion are left out. Charged cells have Kumagai and Oba's correction, and vertical levels that of Gake et al., both in our own code, with the film's dielectric constants from perturbation theory in r²SCAN, at Γ in one to three of its cells.", "known_error": "In our tests, mostly on vacancies, H and main-group guests in oxides and nitrides, a site's thermodynamic level in HSE06 moved by 0.05 eV in VASP at the same structures (root mean square), by 0.2 in a cell four times as large, and by 0.2 with 60% more starts, which moved a mean of six sites by 0.1. Most hardly moved, and a few by 1 eV or more. Those starts moved HSE06's vertical levels by 0.4 eV, and formation energies in both HSE06 and r²SCAN by 0.2, apart from two sites in Si₃N₄. Where we compared them, HSE06's gaps of such cells lay from about 1.5 eV under measured ones (SiO₂ and AlN) to about 1 over (Nb₂O₅), so whether a level near an edge is in a real film's gap isn't settled.", "check_against_measurements": "In HSE06, eleven vertical levels in amorphous oxides were 0.9 eV from measured absorption, photoemission and detrapping energies (root mean square), which misses our bar of 0.6, though an absorption also has the attraction that these leave out. The error in a change was 1.2 eV, against 2.1 for predicting none. HSE06's thermodynamic levels in two silicate glasses failed against redox potentials in melts: under 80% of pairs were in order, and changes were worse than predicting none. A melt compensates each charge and these cells don't, and the errors follow the defect's charge, by about 1 eV for each unit.", "definitions": "A level is the Fermi level at which two relaxed charges are equal in energy, whatever barrier lies between them. A vertical level keeps the atoms of its first charge, and has no attraction between electron and hole. Each method's edges are its own highest filled and lowest empty levels of the same cell with nothing added. They can be tail states, and they and the film's own traps can lie on the miscoordinated atoms that a fast quench leaves. U is the level at which a charge gains an electron less that at which it loses one. It is given only at sites where every carrier is on or beside the defect, and the spin on the Al changes in both steps with no bond between anions made or broken, so its mean needn't be the difference of the mean levels. A carrier counts as spread if under about half of it lies in a sphere of 15 atoms' volume. So small a cell can't hold a shallow, hydrogen-like state. A state with no unpaired electron is spin-restricted. Each method has its own state of each charge, which is the lowest that it found, except that one with a spread carrier has to be 0.7 eV lower to count, and one with a carrier trapped elsewhere 0.5 eV. Charges that weren't tried can be lower, as the film itself can trap further carriers. A bond is any contact within 0.45 Å of the covalent radii's sum that no third atom bridges at over 80°. Formation energies have the Fermi level at the method's own valence edge, and exchange atoms with fcc Al. They leave out what the glass itself gained, where undoing the defect shows a gain. If the Al held all the change, its formal valence would be the charge. An atom's spin or share is that in its Voronoi cell.", "charges_tried": ["+3", "+2", "+1"], "site": "1 of 6", "place_angstrom": [9.47, 1.73, 0.87], "the_host_cells_atoms_by_number_of_bonds_in_r2scan": {"O": {"2": 1, "3": 10, "4": 48, "5": 4}, "Sr": {"5": 1, "6": 8, "7": 9, "8": 2, "9": 1}, "Ti": {"4": 3, "5": 17, "6": 1}}, "structure_before_relaxing_made_from_the_r2scan_host": {"lattice_angstrom": [[11.994, 0.197, -0.07], [0.201, 11.336, -0.005], [-0.07, -0.004, 11.372]], "positions_angstrom": {"O1": [6.09, 8.3, 1.31], "O2": [8.15, 10.13, 2.03], "O3": [11.66, 6.28, 7.57], "O4": [7.98, 3.08, 9.49], "O5": [3.28, 1.08, 1.84], "O6": [11.63, 4.36, 5.38], "O7": [2.01, 10.99, 9.02], "O8": [2.81, 3.85, 11.35], "O9": [4.29, 8.59, 3.77], "O10": [4.57, 6.21, 6.35], "O11": [7.09, 2.88, 3.78], "O12": [4.93, 10.62, 11.41], "O13": [2.31, 11.49, 6.18], "O14": [8.12, 6.04, 11.34], "O15": [1.12, 10.56, 0.79], "O16": [10.09, 4.33, 10.76], "O17": [11.24, 0.11, 7.97], "O18": [6.34, 3.1, 7.26], "O19": [0.9, 2.16, 8.48], "O20": [9.25, 8.57, 6.23], "O21": [9.56, 2.93, 4.23], "O22": [7.79, 4.93, 5.82], "O23": [4.37, 6.12, -0.12], "O24": [10.22, 0.07, 12.96], "O25": [8.97, 10.88, 7.54], "O26": [0.01, 1.77, 0.14], "O27": [7.5, 10.69, 4.61], "O28": [1.39, 10.62, 3.68], "O29": [10.06, -0.73, 5.0], "O30": [4.81, 1.34, 4.69], "O31": [5.45, 10.7, 2.8], "O32": [4.74, 3.23, 2.61], "O33": [8.25, 8.43, 8.92], "O34": [5.12, 7.76, 8.53], "O35": [9.58, 11.14, 10.25], "O36": [4.48, 2.45, 9.77], "O37": [12.39, 13.31, 2.86], "O38": [6.13, 3.93, 0.17], "O39": [0.68, 5.22, 2.01], "O40": [6.35, 1.45, 1.65], "O41": [8.4, 3.33, 1.28], "O42": [7.12, 8.16, 4.42], "O43": [5.22, 9.85, 6.03], "O44": [9.83, 8.31, 3.54], "O45": [2.27, 2.15, 4.55], "O46": [6.62, 10.97, 8.75], "O47": [-0.22, 1.33, 5.84], "O48": [4.57, 4.8, 8.81], "O49": [4.4, 1.14, 7.47], "O50": [8.0, 5.59, 8.46], "O51": [9.63, 3.23, 7.26], "O52": [2.21, 7.55, 1.83], "O53": [7.51, 9.99, 11.02], "O54": [2.61, 8.08, 7.53], "O55": [3.04, 5.38, 3.61], "O56": [10.24, 8.73, 0.45], "O57": [9.45, 5.47, 3.42], "O58": [0.33, 7.6, 9.86], "O59": [11.9, 8.99, 7.14], "O60": [0.78, 7.37, 4.32], "O61": [3.47, 3.27, 6.62], "O62": [6.75, 5.18, 2.92], "O63": [2.16, 5.92, 8.65], "Sr64": [9.96, 6.74, 9.65], "Sr65": [6.41, 1.33, 10.59], "Sr66": [4.73, 6.64, 2.34], "Sr67": [5.03, 4.28, 4.93], "Sr68": [2.3, 3.32, 2.38], "Sr69": [2.48, 8.97, 5.35], "Sr70": [6.99, 7.32, 6.85], "Sr71": [1.75, 6.1, 11.19], "Sr72": [6.67, 0.59, 6.54], "Sr73": [11.78, 9.18, 2.56], "Sr74": [-0.04, 9.91, 10.06], "Sr75": [8.47, 0.95, 3.17], "Sr76": [4.3, 10.08, 8.4], "Sr77": [3.23, 9.9, 1.84], "Sr78": [10.38, 2.11, 9.43], "Sr79": [2.38, 1.46, 10.65], "Sr80": [1.27, 4.2, 7.23], "Sr81": [10.74, 3.95, 1.96], "Sr82": [6.41, 7.42, 10.43], "Sr83": [8.27, 7.2, 2.15], "Sr84": [10.73, 6.7, 5.3], "Ti85": [4.41, 4.39, 10.7], "Ti86": [0.86, 7.32, 8.16], "Ti87": [8.32, 4.26, 11.03], "Ti88": [5.77, 9.5, 4.38], "Ti89": [11.96, 0.8, 1.38], "Ti90": [1.63, 6.36, 3.08], "Ti91": [0.91, 0.54, 7.72], "Ti92": [4.81, 1.26, 2.72], "Ti93": [3.47, 1.47, 5.9], "Ti94": [6.34, 10.05, 1.13], "Ti95": [9.3, 10.22, 0.55], "Ti96": [7.97, 4.0, 7.76], "Ti97": [8.2, 10.2, 9.12], "Ti98": [0.95, 0.9, 4.45], "Ti99": [10.62, 2.98, 5.68], "Ti100": [3.86, 6.63, 7.9], "Ti101": [8.18, 4.41, 4.14], "Ti102": [8.75, 9.27, 4.61], "Ti103": [10.47, 10.13, 6.71], "Ti104": [6.5, 3.46, 2.02], "Ti105": [4.69, 3.03, 8.06], "Al106": [9.47, 1.73, 0.87]}}, "gap_in_hse06_ev": 4.8, "gap_in_r2scan_ev": 3.48, "levels": [{"charges": "+3/+2", "above_valence_edge_in_hse06_ev": 3.74, "below_conduction_edge_in_hse06_ev": 1.05, "above_valence_edge_in_r2scan_ev": 3.08, "notes_on_hse06": ["Here a carrier lies mainly on the film's atoms beyond the defect's first neighbours at charge +2, in a trap that the film has anyway or that the defect made."]}, {"charges": "+2/+1", "above_valence_edge_in_hse06_ev": 3.69, "below_conduction_edge_in_hse06_ev": 1.1, "above_valence_edge_in_r2scan_ev": 3.05, "notes_on_hse06": ["Here a carrier lies mainly on the film's atoms beyond the defect's first neighbours at charge +2 and +1, in a trap that the film has anyway or that the defect made."]}, {"charges": "+3/+1", "above_valence_edge_in_hse06_ev": 3.72, "below_conduction_edge_in_hse06_ev": 1.08, "above_valence_edge_in_r2scan_ev": 3.06, "notes_on_hse06": ["Here a carrier lies mainly on the film's atoms beyond the defect's first neighbours at charge +1, in a trap that the film has anyway or that the defect made."]}], "states_in_hse06": [{"charge": "+3", "unpaired_electrons": 0, "lowest_of_the_charges_tried_at_fermi_levels": "below 3.72 eV", "formation_energy_in_r2scan_ev": -8.58, "correction_included_in_hse06_ev": 0.98, "bonds_of_the_added_Al": "O at 1.74, O at 1.75, O at 1.77, O at 1.79 Å", "unpaired_electrons_tried_in_either_method": [0], "starts": {"HSE06": 1, "r²SCAN": 9}, "largest_force_ev_per_angstrom": 0.025, "relaxed_positions_of_atoms_that_moved_over_0.15_angstrom": {"O1": [6.23, 8.18, 1.08], "O2": [8.09, 10.24, 1.88], "O3": [11.56, 6.21, 7.68], "O4": [7.83, 2.14, 8.37], "O6": [11.7, 4.48, 5.19], "O7": [2.16, 10.81, 9.11], "O8": [2.69, 3.69, 11.32], "O12": [5.03, 10.5, 11.16], "O13": [2.18, 11.27, 6.19], "O14": [8.67, 5.93, 11.44], "O15": [1.12, 10.97, 0.82], "O16": [9.8, 3.48, 10.3], "O17": [11.43, -0.23, 7.96], "O18": [6.04, 3.37, 7.02], "O19": [0.83, 1.88, 8.73], "O20": [9.07, 8.42, 6.52], "O21": [9.48, 3.05, 4.19], "O23": [4.33, 5.78, 0.25], "O24": [10.27, 0.06, 13.38], "O25": [9.82, 9.61, 8.84], "O26": [-0.43, 2.09, 0.91], "O27": [7.33, 10.74, 4.65], "O28": [1.07, 10.87, 3.57], "O29": [9.54, -0.58, 5.79], "O30": [4.98, 1.28, 4.47], "O31": [5.5, 10.62, 2.55], "O32": [4.81, 3.27, 2.36], "O33": [7.75, 7.8, 9.04], "O34": [4.96, 7.58, 8.63], "O35": [9.63, 12.05, 10.89], "O37": [12.45, 13.55, 3.28], "O38": [6.46, 3.97, 0.0], "O40": [6.43, 1.51, 1.52], "O41": [8.7, 3.14, 1.15], "O42": [6.88, 8.3, 4.59], "O43": [4.68, 10.3, 5.76], "O44": [9.67, 8.66, 3.79], "O45": [2.55, 1.9, 4.7], "O46": [6.82, 10.48, 8.2], "O47": [-0.16, 1.56, 6.09], "O48": [4.55, 4.83, 9.09], "O49": [4.39, 1.18, 7.32], "O50": [7.81, 4.89, 9.02], "O51": [9.68, 3.49, 7.03], "O53": [7.7, 10.16, 10.83], "O54": [2.56, 7.92, 7.48], "O56": [10.32, 9.06, 0.48], "O57": [9.37, 5.68, 3.59], "O59": [11.93, 8.7, 6.76], "O60": [0.7, 7.35, 4.18], "O61": [3.25, 3.58, 7.0], "O62": [6.88, 5.23, 2.74], "Sr64": [9.97, 6.87, 9.46], "Sr65": [6.53, 1.19, 10.36], "Sr66": [4.83, 6.67, 2.47], "Sr67": [4.63, 4.09, 5.0], "Sr69": [2.31, 8.87, 5.35], "Sr70": [6.77, 7.1, 6.8], "Sr72": [6.75, 0.83, 6.52], "Sr74": [0.01, 9.88, 10.26], "Sr76": [4.36, 9.9, 8.52], "Sr78": [10.19, 1.74, 8.61], "Sr80": [0.97, 3.98, 7.49], "Sr81": [10.87, 4.19, 2.44], "Sr82": [6.17, 6.67, 10.43], "Sr83": [8.37, 7.37, 2.16], "Ti85": [4.36, 4.14, 10.84], "Ti87": [8.26, 4.34, 10.89], "Ti88": [5.64, 9.66, 4.27], "Ti89": [11.98, 0.83, 1.92], "Ti91": [1.06, 0.35, 7.85], "Ti92": [4.91, 1.24, 2.57], "Ti93": [3.73, 0.71, 5.75], "Ti94": [6.37, 9.93, 0.91], "Ti95": [9.35, 10.5, 0.63], "Ti96": [7.84, 3.77, 7.6], "Ti97": [8.0, 9.53, 9.11], "Ti98": [1.0, 1.01, 4.71], "Ti99": [10.67, 3.14, 5.53], "Ti100": [3.76, 6.48, 7.88], "Ti101": [8.1, 4.54, 4.16], "Ti102": [8.58, 9.36, 4.99], "Ti103": [10.52, 9.74, 7.08], "Ti105": [4.54, 3.14, 8.07], "Al106": [9.94, 2.27, 0.21]}}, {"charge": "+2", "unpaired_electrons": 1, "carriers": "some trapped elsewhere in the film", "formation_energy_in_r2scan_ev": -5.5, "correction_included_in_hse06_ev": 0.72, "bonds_of_the_added_Al": "O at 1.75, O at 1.76, O at 1.77, O at 1.79 Å", "atoms_with_most_spin": [{"atom": "Ti93", "spin": 0.85, "from_the_added_atom_angstrom": 8.0, "bonds": "O at 1.90, O at 1.99, O at 2.05, O at 2.07, O at 2.11, O at 2.36 Å"}], "unpaired_electrons_tried_in_either_method": [1], "starts": {"HSE06": 4, "r²SCAN": 21}, "largest_force_ev_per_angstrom": 0.013, "relaxed_positions_of_atoms_that_moved_over_0.15_angstrom": {"O1": [6.29, 8.22, 1.05], "O2": [8.11, 10.34, 1.83], "O4": [7.86, 2.14, 8.39], "O6": [11.72, 4.51, 5.13], "O7": [2.2, 10.8, 9.17], "O8": [2.65, 3.72, 11.29], "O9": [4.24, 8.74, 3.72], "O10": [4.56, 6.05, 6.4], "O11": [7.02, 3.09, 3.64], "O12": [5.09, 10.56, 11.14], "O13": [2.16, 11.34, 6.24], "O14": [8.83, 5.83, 11.45], "O15": [1.1, 10.89, 0.88], "O16": [9.95, 3.45, 10.19], "O17": [11.47, -0.28, 7.98], "O18": [6.07, 3.34, 7.03], "O19": [0.86, 1.88, 8.75], "O20": [9.14, 8.37, 6.51], "O21": [9.44, 3.14, 4.1], "O23": [4.35, 5.78, 0.22], "O24": [10.27, 0.11, 13.37], "O25": [9.89, 9.49, 8.87], "O26": [-0.25, 2.09, 0.89], "O27": [7.39, 10.8, 4.58], "O28": [1.09, 10.89, 3.59], "O29": [9.5, -0.57, 5.92], "O30": [4.94, 1.44, 4.41], "O31": [5.5, 10.68, 2.54], "O32": [4.75, 3.39, 2.26], "O33": [7.82, 7.73, 9.12], "O34": [5.01, 7.55, 8.67], "O35": [9.89, 11.98, 10.8], "O36": [4.51, 2.36, 9.91], "O37": [12.24, 13.53, 3.38], "O38": [6.56, 3.98, -0.04], "O40": [6.42, 1.6, 1.53], "O41": [8.86, 3.03, 1.01], "O42": [6.89, 8.38, 4.72], "O43": [4.75, 10.41, 5.76], "O44": [9.66, 8.73, 3.79], "O45": [2.44, 1.98, 4.62], "O46": [6.94, 10.25, 8.05], "O47": [-0.19, 1.62, 6.16], "O48": [4.5, 4.74, 9.05], "O49": [4.64, 1.06, 7.59], "O50": [7.91, 4.87, 9.0], "O51": [9.63, 3.48, 6.9], "O53": [7.75, 10.23, 10.79], "O54": [2.61, 7.91, 7.48], "O56": [10.32, 9.05, 0.53], "O57": [9.38, 5.75, 3.55], "O59": [11.98, 8.67, 6.74], "O60": [0.75, 7.41, 4.17], "O61": [3.31, 3.12, 6.89], "O62": [6.9, 5.32, 2.66], "O63": [2.1, 5.75, 8.61], "Sr64": [10.02, 6.73, 9.37], "Sr65": [6.55, 1.24, 10.41], "Sr66": [4.82, 6.73, 2.45], "Sr67": [4.72, 4.06, 4.98], "Sr70": [6.79, 7.13, 6.84], "Sr72": [6.81, 0.75, 6.54], "Sr74": [0.03, 9.84, 10.28], "Sr75": [8.33, 1.08, 3.17], "Sr76": [4.44, 9.93, 8.52], "Sr78": [10.23, 1.72, 8.44], "Sr79": [2.33, 1.37, 10.77], "Sr80": [1.07, 3.91, 7.39], "Sr81": [10.81, 4.23, 2.34], "Sr82": [6.24, 6.59, 10.46], "Sr83": [8.44, 7.41, 2.09], "Ti85": [4.31, 4.12, 10.82], "Ti86": [0.91, 7.15, 8.11], "Ti87": [8.39, 4.25, 10.86], "Ti88": [5.64, 9.75, 4.33], "Ti89": [12.0, 0.82, 1.97], "Ti91": [1.09, 0.32, 7.91], "Ti93": [3.71, 1.0, 5.93], "Ti94": [6.4, 9.97, 0.92], "Ti95": [9.4, 10.53, 0.59], "Ti96": [7.85, 3.75, 7.57], "Ti97": [8.07, 9.45, 9.12], "Ti98": [0.98, 1.02, 4.77], "Ti99": [10.69, 3.15, 5.41], "Ti100": [3.8, 6.46, 7.92], "Ti101": [8.09, 4.62, 4.11], "Ti102": [8.57, 9.38, 5.01], "Ti103": [10.54, 9.68, 7.1], "Al106": [10.16, 2.22, 0.08]}}, {"charge": "+1", "unpaired_electrons": 2, "carriers": "some trapped elsewhere in the film", "lowest_of_the_charges_tried_at_fermi_levels": "above 3.72 eV", "formation_energy_in_r2scan_ev": -2.46, "correction_included_in_hse06_ev": 0.28, "bonds_of_the_added_Al": "O at 1.75, O at 1.77, O at 1.78, O at 1.78 Å", "atoms_with_most_spin": [{"atom": "Ti87", "spin": 0.88, "from_the_added_atom_angstrom": 2.7, "bonds": "O at 1.80, O at 1.99, O at 2.07, O at 2.19, O at 2.20 Å"}, {"atom": "Ti93", "spin": 0.84, "from_the_added_atom_angstrom": 7.8, "bonds": "O at 1.90, O at 1.98, O at 2.05, O at 2.09, O at 2.11, O at 2.34 Å"}], "other_minima": [{"uncorrected_energy_over_this_in_hse06_ev": 0.69, "unpaired_electrons": 0, "carriers": "on or beside the defect"}], "unpaired_electrons_tried_in_either_method": [0, 2], "starts": {"HSE06": 2, "r²SCAN": 36}, "largest_force_ev_per_angstrom": 0.011, "relaxed_positions_of_atoms_that_moved_over_0.15_angstrom": {"O1": [6.3, 8.26, 1.02], "O2": [8.11, 10.4, 1.79], "O3": [11.63, 6.13, 7.59], "O4": [7.87, 2.21, 8.46], "O6": [11.75, 4.5, 5.14], "O7": [2.23, 10.78, 9.2], "O8": [2.67, 3.73, 11.33], "O9": [4.26, 8.75, 3.71], "O11": [7.01, 3.14, 3.63], "O12": [5.1, 10.61, 11.13], "O13": [2.19, 11.31, 6.27], "O14": [8.93, 5.79, 11.52], "O15": [1.07, 10.82, 0.94], "O16": [10.15, 3.39, 10.12], "O17": [11.52, -0.3, 7.97], "O18": [6.09, 3.33, 7.0], "O19": [0.91, 1.86, 8.77], "O20": [9.17, 8.37, 6.5], "O21": [9.46, 3.24, 3.94], "O22": [7.67, 5.06, 5.76], "O23": [4.33, 5.82, 0.15], "O24": [10.29, 0.09, 13.39], "O25": [9.92, 9.49, 8.85], "O26": [-0.15, 2.07, 0.95], "O27": [7.41, 10.83, 4.56], "O28": [1.11, 10.87, 3.62], "O29": [9.51, -0.55, 5.95], "O30": [4.95, 1.45, 4.43], "O31": [5.5, 10.7, 2.53], "O32": [4.69, 3.41, 2.33], "O33": [7.85, 7.77, 9.18], "O34": [5.04, 7.55, 8.69], "O35": [10.13, 11.88, 10.75], "O37": [12.11, 13.48, 3.52], "O38": [6.42, 3.95, -0.02], "O40": [6.36, 1.64, 1.55], "O41": [8.92, 2.81, 0.91], "O42": [6.9, 8.41, 4.75], "O43": [4.76, 10.41, 5.75], "O44": [9.66, 8.78, 3.77], "O45": [2.43, 1.95, 4.6], "O46": [6.97, 10.21, 8.0], "O47": [-0.12, 1.64, 6.21], "O48": [4.54, 4.74, 9.01], "O49": [4.68, 1.06, 7.58], "O50": [8.01, 4.97, 8.81], "O51": [9.57, 3.33, 6.68], "O53": [7.78, 10.34, 10.76], "O54": [2.62, 7.91, 7.5], "O56": [10.3, 9.04, 0.53], "O57": [9.38, 5.83, 3.5], "O59": [12.0, 8.65, 6.73], "O60": [0.75, 7.42, 4.17], "O61": [3.33, 3.11, 6.86], "O62": [6.87, 5.36, 2.62], "O63": [2.11, 5.74, 8.6], "Sr64": [10.0, 6.66, 9.39], "Sr65": [6.54, 1.35, 10.46], "Sr67": [4.76, 4.09, 4.96], "Sr70": [6.84, 7.13, 6.87], "Sr72": [6.86, 0.78, 6.54], "Sr74": [0.04, 9.84, 10.28], "Sr75": [8.33, 1.16, 3.09], "Sr76": [4.48, 9.94, 8.54], "Sr78": [10.25, 1.73, 8.35], "Sr79": [2.33, 1.39, 10.79], "Sr80": [1.06, 3.88, 7.38], "Sr81": [10.66, 4.34, 2.09], "Sr82": [6.3, 6.52, 10.45], "Sr83": [8.46, 7.46, 2.02], "Ti85": [4.33, 4.14, 10.79], "Ti86": [0.92, 7.13, 8.11], "Ti87": [8.46, 4.2, 10.81], "Ti88": [5.66, 9.77, 4.33], "Ti89": [12.0, 0.8, 2.02], "Ti91": [1.13, 0.31, 7.93], "Ti93": [3.74, 1.0, 5.93], "Ti94": [6.41, 10.02, 0.9], "Ti95": [9.44, 10.56, 0.57], "Ti96": [7.9, 3.77, 7.5], "Ti97": [8.1, 9.48, 9.12], "Ti98": [0.99, 0.99, 4.82], "Ti99": [10.77, 3.1, 5.22], "Ti100": [3.82, 6.46, 7.93], "Ti101": [8.09, 4.66, 4.06], "Ti102": [8.59, 9.42, 5.0], "Ti103": [10.56, 9.66, 7.1], "Ti104": [6.39, 3.6, 1.91], "Al106": [10.3, 2.18, 0.0]}}]}